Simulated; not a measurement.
{"formula": "Zr5Co2Pt", "space_group": "I4/mcm", "property": "Bader charges", "method": {"name": "r²SCAN, with Bader's analysis of the density", "program": "our DFT code", "known_error": "In our tests on over 100 crystals, our DFT code's and VASP's mean charges of an element differed by 0.01 e in the median, and by about 0.3 e at most, in perchlorates, where our DFT code's match a calculation with all the electrons."}, "notes": ["Sites are numbered by element in the order of the structure's list, and are given only where an element's atoms differ by 0.05 e or more.", "A Bader charge is not an oxidation state: in a salt it's usually smaller, and in an alloy it also counts how the atoms share the space.", "Our own script averages the atoms' charges, and gives any maximum of the density on a bond between two like atoms of a non-metal or metalloid to those atoms.", "Electrons between the atoms, as in an electride, count as an atom's unless the density has a maximum there.", "The values leave out spin–orbit coupling.", "The remaining notes are on the crystal's structure and ground state.", "r²SCAN puts the magnetic metals Cr, Fe and Co too low in energy beside many of their compounds, so one that has been made can seem unstable, most of all where that element is among its competing phases."], "values": {"mean_charges_e": {"Zr": 1.24, "Co": -1.79, "Pt": -2.62}, "charges_of_unlike_sites_e": {"Zr1": 1.16, "Zr2": 1.26}, "mean_basin_volumes_Å3": {"Zr": 15.9, "Co": 19.4, "Pt": 29.8}}, "structure": {"cell": {"a": 6.81, "c": 12.764}, "sites": [["Zr", "4c", 0, 0, 0], ["Zr", "16l", 0.163, 0.663, 0.1419], ["Co", "8h", 0.3678, 0.8678, 0], ["Pt", "4a", 0, 0, 0.25]], "relaxed_in": "r²SCAN", "starting_structure": "a calculated one from the Alexandria database"}, "ground_state": {"method": "r²SCAN", "program": "our DFT code", "energy_above_hull_meV_per_atom": 68, "magnetic_order": "none"}, "run_times": {"this_property": ["Our DFT code, r²SCAN single point with Bader charges (16 atoms, 288 k-points): 33 s on 4 vCPUs (AMD EPYC)."]}}